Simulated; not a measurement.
{"formula": "Na2BaMnF6", "space_group": "R3", "property": "magnetic ground state among collinear orders", "method": {"name": "r²SCAN+U (U = 1.7 eV on Mn)", "program": "dft", "known_error": "On oxides and halides with a U in our tests, it told rightly whether a magnet has a net moment or is an antiferromagnet in 158 of 184, missed measured ordered moments by 0.3 μB on average, and gave an order to 10 of 11 that really have none. Its competing phases and elements may have used any of our builds. Put on one zero, their energies agreed within 0.13 meV per atom in nine of ten, but about one magnetic run in fifty ended in another state."}, "notes": ["The moments are spins alone, and a site's is that within a sphere whose radius is about 0.4 of its atom's shortest bond.", "In our tests on five chlorides and bromides, the gap in r²SCAN with a U was up to 1.5 eV too narrow. We have tested no fluoride, whose gap may be several eV too narrow."], "caution": "Some of these results are doubtful; see the notes after them.", "values": {"magnetic_order": "ferromagnetic", "kind_of_order_is_decided_in_this_method": false, "net_moment_μB_per_formula_unit": 5.0, "magnetisation_T": 0.39, "site_moments_μB": {"Mn": 4.27}, "list_of_orders": [{"order": "parallel spins", "energy_meV_per_magnetic_atom": 0}, {"order": "spins opposed in 2/3 of the Mn–Mn pairs at 5.82 Å and 1/3 at 6.12 Å", "energy_meV_per_magnetic_atom": 0.1}, {"order": "spins opposed in none of the Mn–Mn pairs at 5.82 Å and all at 6.12 Å", "energy_meV_per_magnetic_atom": 0.1}, {"order": "spins opposed in 2/3 of the Mn–Mn pairs at 5.82 Å and 2/3 at 6.12 Å", "energy_meV_per_magnetic_atom": 0.1}]}, "structure": {"cell": {"a": 5.818, "c": 15.333}, "sites": [["Na", "3a", 0, 0, 0], ["Na", "3a", 0, 0, 0.4871], ["Ba", "3a", 0, 0, 0.2186], ["Mn", "3a", 0, 0, 0.6954], ["F", "9b", 0.0191, 0.6811, 0.7562], ["F", "9b", 0.0361, 0.4334, 0.2652]], "relaxed_in": "r²SCAN+U (U = 1.7 eV on Mn)", "starting_structure": "a calculated one from the Alexandria database"}, "ground_state": {"method": "r²SCAN+U", "program": "dft", "energy_above_hull_meV_per_atom": 61}, "notes_on_the_results": {"notes": ["By their coarse meshes of k-points, the list's energies can be several meV off.", "The lowest orders that were compared lie within 1 meV per magnetic atom of each other, so in this method the crystal would order only below about 10 K, if at all, unless other pairs of spins couple more strongly.", "The magnetic order is undecided, since the lowest states are too close to rank with confidence. One of them has opposed spins and no net moment, and the values are for another.", "This is the lowest state found from four collinear starts. The list's distances and energies, per Mn, are from rougher runs with fewer k-points, on the structure relaxed from parallel spins. With the full k-points, and relaxed only where that promised a gain, the best other state lies 0.1 meV per Mn higher. The gap depends on the order: in r²SCAN+U and on the same k-points, another state, with opposed spins and no net moment, has a gap that is 0.20 eV wider."]}}